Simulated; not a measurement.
{"formula": "C10H5F4MnO2", "space_group": "P-1", "property": "magnetic ground state among collinear orders", "method": {"name": "r²SCAN+rVV10", "program": "dft", "known_error": "On insulators without a U in our tests, it told rightly whether a magnet has a net moment or is an antiferromagnet in 124 of 135, missed measured ordered moments by 0.4 μB on average, and gave an order to 9 of 22 that really have none. Its competing phases and elements may have used any of our builds. Put on one zero, their energies agreed within 0.13 meV per atom in nine of ten, but about one magnetic run in fifty ended in another state."}, "notes": ["In a crystal of molecules, the gap in r²SCAN+rVV10 was typically 35 to 45% narrower than by G₀W₀ in our tests."], "caution": "Some of these results are doubtful; see the notes after them.", "structure": {"cell": {"a": 6.407, "b": 6.671, "c": 11.462, "alpha": 82.24, "beta": 90.74, "gamma": 73.88}, "sites": [["Mn", "2i", 0.0359, 0.2392, 0.2237], ["H", "2i", 0.3038, 0.4787, 0.1004], ["H", "2i", 0.2999, 0.45, 0.3361], ["H", "2i", 0.3267, 0.098, 0.042], ["H", "2i", 0.3277, 0.0487, 0.4247], ["H", "2i", 0.3423, 0.8303, 0.2409], ["C", "2i", 0.0958, 0.9238, 0.6888], ["C", "2i", 0.1154, 0.7904, 0.8998], ["C", "2i", 0.1555, 0.552, 0.6883], ["C", "2i", 0.1602, 0.4574, 0.8043], ["C", "2i", 0.235, 0.5229, 0.5855], ["C", "2i", 0.3143, 0.3379, 0.1612], ["C", "2i", 0.3144, 0.3219, 0.2858], ["C", "2i", 0.3272, 0.136, 0.1304], ["C", "2i", 0.3266, 0.1104, 0.3326], ["C", "2i", 0.3346, -0.0051, 0.2358], ["O", "2i", 0.181, 0.0266, 0.6296], ["O", "2i", 0.2143, 0.8109, 0.9798], ["F", "2i", 0.0646, 0.2994, 0.8314], ["F", "2i", 0.1863, 0.6649, 0.4888], ["F", "2i", 0.3761, 0.3495, 0.5593], ["F", "2i", 0.3478, 0.3985, 0.8744]], "relaxed_in": "r²SCAN+rVV10", "starting_structure": "a measured one from the Crystallography Open Database"}, "values": {"magnetic_order": "none", "kind_of_order_is_decided_in_this_method": true, "net_moment_μB_per_formula_unit": 0.0}, "ground_state": {"method": "r²SCAN+rVV10", "program": "dft", "energy_above_hull_meV_per_atom": 502}, "notes_on_the_results": {"notes": ["The crystal's relaxation moved far from the starting structure.", "Its volume ends 12% smaller and its cell's b ends 7% shorter than in the measured structure from which it began. The calculation leaves out thermal and zero-point expansion.", "No lower state came from starting with parallel or opposed spins."]}}